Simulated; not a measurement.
{"formula": "Ca(NH3)2Cl2", "space_group": "Imma", "property": "refractive index and optical absorption", "method": {"name": "r²SCAN+rVV10 by independent particles, moved to HSE06's gap, without excitons, local fields, phonons or spin–orbit coupling", "program": "dft", "known_error": "In our tests on 54 crystals with direct gaps over 1.2 eV, it missed the refractive index measured below the gap by 3% on average, while Abbe numbers were about a quarter too high, and absorption near the edge was often only half the measured."}, "notes": ["Local fields would lower the index and the absorption most for light polarised perpendicular to its chains.", "The onsets rest on HSE06's gap, which is too narrow in such halides, and leave out excitons, which lower a real edge and so take back part of that error. In our tests on five, that gap lay from 1.5 eV under the measured edge of absorption to 0.3 above it.", "The remaining notes are on the crystal's structure and ground state.", "The gap in r²SCAN+rVV10 is typically 20 to 30% too narrow, by our tests."], "structure": {"cell": {"a": 7.99, "b": 8.587, "c": 8.306}, "sites": [["Ca", "4e", 0, 0.25, 0.2411], ["N", "8h", 0, 0.0371, 0.7674], ["H", "8h", 0, 0.0889, 0.6572], ["H", "16j", 0.101, 0.0817, 0.8266], ["Cl", "8i", 0.24, 0.25, 0.4747]], "relaxed_in": "r²SCAN+rVV10", "starting_structure": "a guess, made by putting other elements into another crystal's structure, and relaxing or resizing it with learned potentials"}, "values": {"refractive_index_at_long_wavelengths": 1.58, "electronic_permittivity": 2.51, "refractive_index_at_589_nm": 1.6, "refractive_index_at_589_nm_by_polarisation": {"along a": 1.62, "along b": 1.57, "along c": 1.61}, "birefringence_at_long_wavelengths": 0.044, "birefringence_at_589_nm": 0.046, "abbe_number": 52, "onset_of_direct_absorption_at_1_per_μm_eV": 6.53, "onset_above_band_gap_eV": 0.06, "onset_of_direct_absorption_at_10_per_μm_eV": 7.53, "direct_absorption_at_589_nm_per_μm": 0, "efficiency_of_an_ideal_solar_cell_0.5_μm_thick_by_direct_absorption_percent": 0.0}, "ground_state": {"method": "r²SCAN+rVV10", "program": "dft", "energy_above_hull_meV_per_atom": 0, "magnetic_order": "none"}, "notes_on_the_results": {"notes": ["Every transition is moved up by 0.95 eV, which makes the least direct gap 6.47 eV, as in HSE06. That is also its band gap.", "The transition across r²SCAN+rVV10's least direct gap, at Γ, is allowed: its Kane energy 2|p|²/m is 2.55 eV, as a mean over polarisations (0.00 along a, 7.6 along b and 0.00 along c).", "Some polarisation reaches 1 per μm at 6.48 eV, and at 7.10 eV all of them do, a spread of 0.63 eV. By axis, it is first reached at 7.10 eV along a, 6.48 eV along b and 7.06 eV along c.", "Up to 13 eV, the mean ε₂, smoothed by 0.1 eV, has peaks of 3.2 at 8.7 eV and 3.6 at 10.3 eV."]}, "run_times": {"this_property": ["HSE06 single point with band energies (22 atoms, 3×3×3 k-mesh, bands at 4 k-points): 10 s on 16 vCPUs (AMD EPYC).", "r²SCAN+rVV10 single point with independent-particle optics (22 atoms, 4×4×4 k-mesh, 117 bands, k·p interpolation between the k-points): 50 s on 4 vCPUs (Intel Xeon).", "r²SCAN+rVV10 single point with independent-particle optics (22 atoms, 4×4×4 k-mesh, 1 k-point for the optics, 54 empty bands): 26 s on 4 vCPUs (Intel Xeon).", "Together these used 7.7 vCPU-minutes."]}}